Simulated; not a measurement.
{"title": "K dissolved in Ru", "series": ["Guests in Ru, on the host's site", "K in elemental metals, on the host's site"], "method": "Plane-wave PAW DFT in our DFT code, in a neutral periodic cell of the ideal crystal, of fixed size, at 0 K, with no zero-point energy or spin–orbit coupling. The learned potential PET-OMat-S 1.0 proposed starting structures, and gives none of the values. r²SCAN relaxed them with quicker settings: a 3×3×2 k-mesh, a smearing of 0.2 eV, coarser grids, larger cores for a host's late metals, and plane waves that fade out around 390 eV. r²SCAN's energies are single points at those structures, on a 6×6×5 mesh (interpolated from a coarser one) with that cutoff at 450 eV and a search for lower electronic and magnetic states, and are extrapolated from a smearing of 0.1 eV to none. PBEsol, RPBE and optB86b-vdW gave single points on the coarse mesh, with spin only where r²SCAN has moments and with those structures stretched to each one's own lattice, and take r²SCAN's correction for the mesh.", "definitions": "A solution energy is that of putting one guest atom in the crystal, and is positive where that costs energy. The guest comes from body-centred cubic K. A removed host atom joins the host. A relaxation volume is by how much the defect would swell the crystal at a fixed shape (which the bulk modulus also assumes), from the cell's pressure. The strain energy is roughly what that swelling would take off the solution energy, and hasn't been taken off. A route's highest saddle includes the making of any vacancy, and so is its activation energy in equilibrium, along its easiest direction. Routes and sites that aren't listed aren't compared, and may be lower.", "known_errors": "These solution energies haven't been checked against measurements. In metals, solutes' activation energies by vacancies were on average 6% off the measured ones, and their differences 74%. That misses our mark for the differences. In tests, a final mesh 1.6 times as dense moved 9 solution energies by 0.03 eV on average (0.9% of their size, and 0.06 eV at most). Cells of twice the size moved 15 solution energies by 0.05 eV on average (1.4% of their size, and 0.19 eV at most). VASP in our DFT code's place moved 9 solution energies by 0.01 eV on average (0.3% of their size, and 0.03 eV at most).", "host": {"name": "Ru", "structure": "hexagonal close-packed", "space_group": "P6_3/mmc (194)", "r²SCAN lattice constants, Å": [2.704, 2.704, 4.263], "r²SCAN bulk modulus, GPa": 338, "supercell": "96 sites, at least 10.82 Å from their images"}, "sites": {"on the Ru site": {"solution energy, eV": {"r²SCAN": 6.61, "PBEsol": 6.63, "RPBE": 6.69, "optB86b-vdW": 6.31}, "agreement": "r²SCAN, PBEsol, RPBE and optB86b-vdW put it from 6.31 to 6.69 eV, a spread of 6% of r²SCAN's value.", "in r²SCAN": {"guest's nearest atoms' distances, Å": {"Ru": [2.75, 2.75, 2.75, 2.75, 2.75, 2.75, 2.8, 2.8, 2.8, 2.8, 2.8, 2.8]}, "guest's Bader charge, e": 0.49, "guest's Bader volume, Å³": 11.4, "guest's moment, μB": 0.0, "relaxation volume, Å³": 8.9, "those distances in the perfect crystal, Å": {"Ru": [2.64, 2.64, 2.64, 2.64, 2.64, 2.64, 2.7, 2.7, 2.7, 2.7, 2.7, 2.7]}, "guest's distance from the site, Å": 0.0, "largest move of a host atom, Å": 0.11, "strain energy of the fixed cell, eV": 0.06, "atoms around the guest (x y z from it, Å)": "Ru -1.39 -0.81 -2.23; Ru -1.39 -0.81 2.23; Ru 0.00 1.61 2.23; Ru 0.00 1.61 -2.23; Ru 1.40 -0.81 -2.23; Ru 1.40 -0.81 2.23; Ru -2.80 0.00 0.00; Ru -1.40 2.43 0.00; Ru -1.40 -2.42 0.00; Ru 1.40 2.43 0.00; Ru 1.40 -2.42 0.00; Ru 2.80 0.00 0.00"}}}, "compared": {"each route's highest saddle over the guest on its lowest site, eV": {"by vacancies": {"r²SCAN": 3.9, "PBEsol": 4.22, "RPBE": 3.62, "optB86b-vdW": 4.02}}}, "run_times": ["r²SCAN relaxation of the perfect supercell, in our DFT code (96 atoms): 94 s on 16 vCPUs (AMD EPYC).", "r²SCAN single points at the full cutoff, on the fine mesh with a search for lower electronic states, and on the coarse mesh, in our DFT code (96 atoms): 882 s on 16 vCPUs (AMD EPYC).", "single points in PBEsol, RPBE, optB86b-vdW, in our DFT code (96 atoms): 190 s on 8 vCPUs (AMD EPYC).", "relaxations of a reference crystal or molecule in each functional, in our DFT code, 4 runs (2 atoms): 6 to 15 s each on 8 vCPUs (AMD EPYC).", "a search for single sites' forms with the learned potential PET-OMat-S 1.0, which only proposes structures (96 atoms): 33 s on 4 vCPUs (Intel Xeon).", "r²SCAN relaxations of one site, in our DFT code (96 atoms): 192 s on 8 vCPUs (Intel Xeon 6975P-C).", "r²SCAN single points at the full cutoff, on the fine mesh with a search for lower electronic states, and on the coarse mesh, in our DFT code (96 atoms): 37 s on one H100.", "single points in PBEsol, RPBE, optB86b-vdW, in our DFT code (96 atoms): 13 s on one H100."]}